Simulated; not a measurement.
{"formula": "C4H16ClI5N8S4", "space_group": "P2_1/c", "property": "Bader charges", "method": {"name": "r²SCAN+rVV10, with Bader's analysis of the density", "program": "our DFT code", "known_error": "In our tests on over 100 crystals, our DFT code's and VASP's mean charges of an element differed by 0.01 e in the median, and by about 0.3 e at most, in perchlorates, where our DFT code's match a calculation with all the electrons."}, "notes": ["Sites are numbered by element in the order of the structure's list, and are given only where an element's atoms differ by 0.05 e or more.", "A Bader charge is not an oxidation state: in a salt it's usually smaller, and in an alloy it also counts how the atoms share the space.", "Our own script averages the atoms' charges, and gives any maximum of the density on a bond between two like atoms of a non-metal or metalloid to those atoms.", "The values leave out spin–orbit coupling.", "The remaining notes are on the crystal's structure and ground state.", "In a crystal of molecules, the gap in r²SCAN+rVV10 was typically 35 to 45% narrower than by G₀W₀ in our tests.", "With spin–orbit coupling a gap in r²SCAN+rVV10 is usually too narrow, so it needn't be nearer the real one than the gap without."], "caution": "The crystal's structure or ground state is in some doubt; see the notes after the results.", "structure": {"cell": {"a": 9.572, "b": 9.706, "c": 14.01, "beta": 111.41}, "sites": [["C", "4e", 0.2421, 0.0551, 0.7782], ["C", "4e", 0.2469, 0.0649, 0.3436], ["H", "4e", 0.1791, 0.5399, 0.9446], ["H", "4e", 0.184, 0.5473, 0.1426], ["H", "4e", 0.3253, 0.6245, 0.2481], ["H", "4e", 0.3299, 0.6129, 0.9176], ["H", "4e", 0.3149, 0.1336, 0.9242], ["H", "4e", 0.3285, 0.1473, 0.2396], ["H", "4e", 0.3929, 0.5226, 0.4071], ["H", "4e", 0.4093, -0.0067, 0.2981], ["N", "4e", 0.2524, 0.5451, 0.2182], ["N", "4e", 0.2509, 0.5374, 0.9056], ["N", "4e", 0.323, 0.0581, 0.8762], ["N", "4e", 0.3381, 0.0735, 0.2933], ["S", "4e", 0.1094, 0.1931, 0.3348], ["S", "4e", 0.1115, 0.1874, 0.7158], ["I", "2a", 0, 0, 0], ["I", "4e", 0.2783, 0.6623, 0.5715], ["I", "4e", 0.4455, 0.2391, 0.609], ["Cl", "2c", 0, 0, 0.5]], "relaxed_in": "r²SCAN+rVV10", "starting_structure": "a measured one from the Crystallography Open Database"}, "values": {"mean_charges_e": {"C": 1.24, "H": 0.49, "N": -1.32, "S": 0.18, "I": -0.44, "Cl": -0.73}, "charges_of_unlike_sites_e": {"I1": -0.01, "I2": -0.38, "I3": -0.7}, "mean_basin_volumes_Å3": {"C": 6.4, "H": 3.0, "N": 16.9, "S": 25.0, "I": 51.0, "Cl": 31.8}}, "ground_state": {"method": "r²SCAN+rVV10", "program": "our DFT code", "energy_above_hull_meV_per_atom": 88, "magnetic_order": "none"}, "notes_on_the_results": {"notes": ["The remaining notes are on the crystal's structure and ground state.", "The ground state's band edges weren't searched for again with spin–orbit coupling, so its gap with that may be too wide."]}, "run_times": {"this_property": ["Our DFT code, r²SCAN+rVV10 single point with Bader charges (76 atoms, 36 k-points): 67 s on 16 vCPUs (Intel Xeon)."]}}